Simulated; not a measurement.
{"formula": "KDy(C2O4)(SO4)·H2O", "space_group": "P2_1/c", "property": "relaxed structure and formation energy", "method": {"name": "r²SCAN+rVV10", "program": "our DFT code", "known_error": "On molecular and organic crystals with hydrogen in our tests, none with a Hubbard U, it put 14 formation energies 0.1 eV per atom below their measured enthalpies, and made volumes 5% too small, on average. Its competing phases and elements may have used any of our builds. Put on one zero, their energies agreed within 0.13 meV per atom in nine of ten, but about one magnetic run in fifty ended in another state."}, "notes": ["A learned potential took the relaxation's first steps, and DFT finished it. No distortion of lower symmetry was looked for, except any that an order of spins or orbitals brings, so the crystal may be unstable against one.", "The hull is built from a list of measured and predicted phases of these elements, in the same method. Most of those were relaxed by a learned potential and then loosely by DFT, which in a few left the potential's cell as it was.", "A label such as H1 counts that element's sites, in the structure's order.", "Our list of phases has no other structure of this formula, so none was compared.", "Dy is calculated as trivalent, with its 4f electrons held in the core, so their moment and levels are left out. Its PAW file is pslibrary's, regenerated with an added f projector that was set by agreement with VASP.", "Holding 4f in the core leaves false steps in formation energy from one lanthanide to the next. In our tests against measurement, and relative to La₂O₃, the sesquioxides in plain r²SCAN are bound too weakly by 0.4 eV for each Pr, 0.25 for Nd and 0.1 for Sm, and too strongly by up to 0.1 for Tb to Er and 0.2 for Tm. Gd's and Lu's, with 4f in the valence, are 0.15 and 0.2 too weak on that scale. The steps are smaller in alloys. The energy above the hull mostly cancels these steps. A frozen 4f shell overstates the lanthanides' contraction. In our r²SCAN tests against measured cells, insulators' volumes were typically 2% too large with Pr or Nd and 1 to 2% too small with Dy to Tm, against 0.5% too large with Y, La or Lu.", "The gap in r²SCAN+rVV10 is usually too narrow, but the 4f levels that are left out, above all Pr's and Tb's, can really lie inside a wide gap, and make the real one narrower still."], "structure": {"cell": {"a": 6.498, "b": 8.448, "c": 14.425, "beta": 112.99}, "sites": [["K", "4e", 0.0374, 0.1515, 0.3026], ["Dy", "4e", 0.3304, 0.244, 0.5858], ["H", "4e", 0.0344, 0.0368, 0.9213], ["H", "4e", 0.2695, 0.0334, 0.9172], ["C", "4e", 0.3659, 0.5332, 0.733], ["C", "4e", 0.4113, 0.0376, 0.7791], ["S", "4e", 0.2636, 0.6656, 0.0274], ["O", "4e", 0.0531, 0.7427, 0.961], ["O", "4e", 0.1766, 0.0931, 0.945], ["O", "4e", 0.2168, 0.052, 0.1707], ["O", "4e", 0.2466, 0.0068, 0.5034], ["O", "4e", 0.2625, 0.1278, 0.723], ["O", "4e", 0.3024, 0.6891, 0.1336], ["O", "4e", 0.3482, 0.6088, 0.804], ["O", "4e", 0.3942, 0.554, 0.3449], ["O", "4e", 0.4502, 0.7365, 1.0073]], "relaxed_in": "r²SCAN+rVV10", "before_relaxation": {"source": "a calculated one from the Materials Project", "space_group": "P2_1/c", "cell": {"a": 6.597, "b": 8.652, "c": 14.881, "beta": 112.05}, "sites": [["K", "4e", 0.0367, 0.1551, 0.3042], ["Dy", "4e", 0.3346, 0.2386, 0.5889], ["H", "4e", 0.0348, 0.0447, 0.9267], ["H", "4e", 0.2668, 0.0311, 0.9219], ["C", "4e", 0.3684, 0.5292, 0.7321], ["C", "4e", 0.4121, 0.0338, 0.7802], ["S", "4e", 0.2566, 0.6629, 0.0223], ["O", "4e", 0.0447, 0.7293, 0.9557], ["O", "4e", 0.1799, 0.0937, 0.9505], ["O", "4e", 0.2212, 0.0566, 0.1732], ["O", "4e", 0.2525, 0.0087, 0.5061], ["O", "4e", 0.2675, 0.1233, 0.7251], ["O", "4e", 0.2902, 0.6953, 0.124], ["O", "4e", 0.3506, 0.6073, 0.8006], ["O", "4e", 0.3919, 0.5557, 0.3446], ["O", "4e", 0.4365, 0.7329, 0.9983]]}}, "values": {"formation_energy_eV_per_atom": -1.936, "energy_above_hull_meV_per_atom": 14, "band_gap_eV": 3.75, "gap_is_direct": true, "least_direct_gap_eV": 3.75, "density_g_per_cm3": 3.68, "volume_Å3_per_atom": 11.39, "magnetic_order_without_4f_moments": "none", "dimensions_of_bonding": 3, "is_polar": false, "nearest_neighbours_Å": {"H–O": 0.97, "C–O": 1.25, "S–O": 1.47, "Dy–O": 2.28, "K–O": 2.72}, "neighbours": {"K": "10 O at 2.72 to 3.46 Å [2 more O at 3.72 to 3.76 Å]", "Dy": "8 O at 2.28 to 2.40 Å", "H1": "1 O at 0.97 Å, facing 1 O at 1.82 Å (O–H···O 156°)", "H2": "1 O at 0.98 Å, facing 1 O at 1.72 Å (O–H···O 168°)", "C1 and C2": "2 O at 1.25 to 1.26 Å (126° apart) and 1 C at 1.52 Å", "S": "4 O (1 at 1.47, 2 at 1.48 and 1 at 1.49 Å)", "O1": "1 S at 1.48 Å and 1 Dy at 2.31 Å", "O2": "2 H at 0.97 and 0.98 Å (105° apart), 1 Dy at 2.33 Å and 1 K at 2.87 Å", "O3 and O8": "1 C at 1.26 Å, 1 Dy at 2.39 Å and 1 K at 2.72 to 2.90 Å", "O4": "1 S at 1.49 Å, 1 Dy at 2.28 Å and 1 K at 2.94 Å", "O5 and O7": "1 C at 1.25 Å, 1 Dy at 2.37 to 2.40 Å and 2 K at 2.87 to 3.12 Å", "O6": "1 S at 1.47 Å and 1 K at 2.72 Å", "O9": "1 S at 1.48 Å, 1 Dy at 2.31 Å and 1 K at 3.46 Å"}, "shortest_distances_of_other_pairs_Å": {"K–C": 3.11, "K–S": 3.69, "K–Dy": 3.85}, "lowest_mixture_of_other_formulas": [{"formula": "Dy2(SO4)3·8H2O", "space_group": "C2/c", "share_of_atoms": 0.285, "formation_energy_eV_per_atom": -1.638}, {"formula": "KDy(CO3)2", "space_group": "C2/c", "share_of_atoms": 0.278, "formation_energy_eV_per_atom": -2.377, "structure_is_from": "the Materials Project"}, {"formula": "KDy(SO4)2", "space_group": "P-1", "share_of_atoms": 0.25, "formation_energy_eV_per_atom": -2.336, "structure_is_by_analogy": true}, {"formula": "KHCO3", "space_group": "P-1", "share_of_atoms": 0.083, "formation_energy_eV_per_atom": -1.664, "structure_is_from": "the Materials Project"}, {"formula": "CO2", "space_group": "Pa-3", "share_of_atoms": 0.073, "formation_energy_eV_per_atom": -1.384, "structure_is_from": "the Materials Project"}, {"formula": "C", "share_of_atoms": 0.031}], "energy_above_that_mixture_meV_per_atom": 14}, "measured": ["Measured: volume 12.27 Å³/atom (273 K, diffraction).", "Measured: volume 11.85 Å³/atom (173 K, diffraction)."], "notes_on_the_results": {"notes": ["Through its 8 O, Dy shares corners with 3 S. Through its 4 O, S shares corners with 3 Dy. That count leaves out K and C.", "The formation energy is relative to bcc K, hcp Dy (taken without spin, though weak 5d moments would lower that metal by about 20 meV per atom in r²SCAN with 4f frozen), H₂ molecules, graphite, orthorhombic S₈ and O₂ molecules.", "The relaxed crystal is itself among the listed phases, one from the Materials Project, and the Materials Project or the COD lists a sample in its space group.", "No moments survive from a start with parallel spins.", "The band gap is direct, at Γ."]}, "run_times": {"relaxation_and_ground_state": ["The learned potential PET-OMat, first guess at the structure, which DFT may not use (64 atoms): 15 s on 4 vCPUs (Intel Xeon).", "Our DFT code, r²SCAN+rVV10 single point, 2 runs (64 atoms): 20 s (18 k-points, spin-polarised) and 24 s (60 k-points) on 16 vCPUs (AMD EPYC).", "Our DFT code, r²SCAN+rVV10 relaxation (64 atoms, 18 k-points, 10 steps): 34 s on 16 vCPUs (AMD EPYC).", "Our DFT code, r²SCAN+rVV10 single point with band energies, 2 runs (64 atoms, 18 k-points): 14 s (bands at 5 k-points) and 27 s (bands at 42 k-points) on 16 vCPUs (AMD EPYC).", "Together these used 33 vCPU-minutes."]}}